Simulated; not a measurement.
{"formula": "Rb2Tl2S3", "space_group": "C2/m", "property": "refractive index and optical absorption", "method": {"name": "r²SCAN+rVV10 by independent particles, moved to HSE06's gap, without excitons, local fields, phonons or spin–orbit coupling", "program": "dft", "known_error": "In our tests on 54 crystals with direct gaps over 1.2 eV, it missed the refractive index measured below the gap by 3% on average, while Abbe numbers were about a quarter too high, and absorption near the edge was often only half the measured."}, "notes": ["If p, d or f levels of Tl form a band edge, spin–orbit coupling mixes them, which can shrink the spread between polarisations.", "Coordinates of k are in the reciprocal axes of the conventional cell.", "The remaining notes are on the crystal's structure and ground state.", "Without spin–orbit coupling, a narrow gap in r²SCAN+rVV10 of a compound of Sb, Te, Hg or Tl can be too wide as well as too narrow."], "structure": {"cell": {"a": 15.716, "b": 4.386, "c": 7.617, "beta": 114.29}, "sites": [["Rb", "4i", 0.3926, 0, 0.1584], ["Tl", "4i", 0.1619, 0, 0.3085], ["S", "2a", 0, 0, 0], ["S", "4i", 0.2251, 0, 0.6986]], "relaxed_in": "r²SCAN+rVV10", "starting_structure": "a calculated one from the Alexandria database"}, "values": {"refractive_index_at_long_wavelengths": 2.87, "electronic_permittivity": 9.18, "refractive_index_at_589_nm": 2.12, "refractive_index_at_589_nm_by_polarisation": {"at 53° from a": 1.52, "at 29° from c": 2.36, "along b": 2.49}, "birefringence_at_long_wavelengths": 2.084, "birefringence_at_589_nm": 0.97, "abbe_number": null, "onset_of_direct_absorption_at_1_per_μm_eV": 1.21, "onset_above_band_gap_eV": 0.26, "onset_of_direct_absorption_at_10_per_μm_eV": 1.44, "direct_absorption_at_589_nm_per_μm": null, "efficiency_of_an_ideal_solar_cell_0.5_μm_thick_by_direct_absorption_percent": 23.5}, "ground_state": {"method": "r²SCAN+rVV10", "program": "dft", "energy_above_hull_meV_per_atom": 92, "magnetic_order": "none"}, "notes_on_the_results": {"notes": ["Every transition is moved up by 0.28 eV, which makes the least direct gap 1.21 eV, as in HSE06. The band gap in HSE06 is 0.95 eV, and without phonons nothing is absorbed between the two.", "The transition across r²SCAN+rVV10's least direct gap, at a point near k = (0.42, 0, 0.15), is allowed: its Kane energy 2|p|²/m is 1.50 eV, as a mean over polarisations.", "Some polarisation reaches 1 per μm at 1.21 eV, and at 2.19 eV all of them do, a spread of 0.98 eV. The first polarisation lies at 53° from a and the last at 32° from c, 87° apart.", "Up to 8 eV, the mean ε₂, smoothed by 0.1 eV, has peaks of 21 at 1.9 eV, 3.3 at 3.7 eV and 5.5 at 5.9 eV.", "Light of 589 nm lies above the direct gap, so the index there is the real part of a complex one, which we haven't tested and which can change fast with the wavelength. The mean index doesn't rise from 656 nm to 486, where it is 3.70 and 1.83, so it has no Abbe number.", "The mean indices, the absorption, its onsets and the efficiency are from n and k averaged over the three principal polarisations, whose permittivities are the eigenvalues of the complex tensor. The electronic permittivity is the mean of those eigenvalues in the static limit, and so needn't be the mean index squared. At 589 nm the three polarisations have indices of 1.52, 2.36 and 2.49, and coefficients 4πk/λ of 168, 0.24 and 0.98 per μm. The onsets that are given for single polarisations are for linear ones, which needn't be these. Where the polarisations differ much, a real film or powder can be far from their mean, depending on its grains' size and orientation. For the first polarisation, ε₁ is negative, and a flat face would reflect 91% of the light, so the coefficient says how fast light dies away inside the crystal, and not how much of a beam is absorbed. No mean absorption is given at that wavelength, since at least one polarisation both absorbs and has a negative ε₁, with a reflectance of over 90%, so its coefficient is no fair measure of its absorption. Strong transitions at lower photon energies push at least one polarisation's ε₁ near or below zero there. Local fields and those transitions' lifetimes would move and weaken that resonance, so the values at this wavelength are only rough.", "Sunlight (AM1.5G) offers 51.1 mA/cm² above the band gap of 0.95 eV, of which a film 500 nm thick on a mirror, with no reflection at its front, absorbs 39.2 by direct transitions. With only the radiative loss of a perfect absorber with that gap, a film's efficiency would be 23.5%.", "The onsets share the error of HSE06's gap. In our tests on 27 semiconductors to which it gave under 1 eV, HSE06 missed the measured gap by 0.2 eV on average."]}, "run_times": {"this_property": ["HSE06 single point with band energies (7 atoms, 72 k-points, bands at 8 k-points): 26 s on 16 vCPUs (Intel Xeon).", "r²SCAN+rVV10 single point with independent-particle optics (7 atoms, 144 k-points, 73 bands, k·p interpolation between the k-points): 48 s on 4 vCPUs (Intel Xeon).", "r²SCAN+rVV10 single point with independent-particle optics (7 atoms, 144 k-points, 1 k-point for the optics, 13 empty bands): 28 s on 4 vCPUs (Intel Xeon).", "Together these used 12 vCPU-minutes."]}}